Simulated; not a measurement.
{"kind": "a ferroelectric domain wall in a random alloy", "material": "Al₀.₈₃₃Ga₀.₁₆₇N", "phase": "wurtzite (P6₃mc), whose non-polar parent has flat hexagonal layers. That phase is assumed, and needn't be the stable one, nor switch in practice", "condition": "on its own relaxed lattice", "wall": "180° wall on (21-30), an IDB* with a kink every 2½ cells, whose step moves those kinks", "method": "Plane-wave PAW DFT at 0 K, with no applied field and no zero-point energy, in the DFT code, whose builds are named with the runs below. The main method is r²SCAN+rVV10, on whose forces the structures were relaxed. The periodic cell has 216 sites and two walls, and is 28 Å long. It holds one random arrangement (number 3), with the guests spread evenly over the planes, and its lattice is the single domain's, relaxed in the host's shape. The wall's energy is the mean of four walls, from two cells in which the domains have changed places, so that the alloy's local preference for either domain cancels. One wall was then put at four places, 1.0 Å apart, which climbing elastic bands join. The learned potential PET-MAD proposed starts and steps. It relaxed 6 shaken copies of each single domain, 11 of each place of the wall and several starting paths for each band, and DFT tried the lowest. A copy of a single domain in which a row had reversed wasn't counted, though in a rich alloy one can be lower. The values in r²SCAN, PBEsol, LDA and HSE06 are single points on the main method's structures, stretched as each one's lattice of the pure host is, which tend to agree better than separate relaxations would. In a rich alloy the pure host's stretch leaves the other methods under stress. The DFT code's energies are on a shifted 2×2×1 k-mesh, at a cutoff of 540 eV (510 in HSE06). Its search for lower electronic states was on for each of those points, which were closed shells, without spin. Each step reverses only two columns, so its barrier goes by the few cations in those, and no mean is given.", "numerical_checks": "One arrangement in a small cell is only a sample. Along one series of AlScN the wall's energy strayed from a smooth trend by up to about 20%. Barriers hold only for the cell that is named, since in AlN eight lone defects' effects on one changed by 100% of their mean size, on average, in a cell of twice the area.", "series": ["The 180° wall on (21-30), an IDB* with a kink every 2½ cells, whose step moves those kinks, in AlN alloyed with Ga, in arrangement 3, changing the share of its Al that is replaced", "The 180° wall on (21-30), an IDB* with a kink every 2½ cells, whose step moves those kinks, in AlN with about 17% of its Al replaced, in arrangement 3, changing the guests"], "lab_check": "No measured barrier or binding energy was found, nor any directly measured wall energy, so those are unchecked. The main method met five of six marks on walls' structure and gap, which were set beforehand. At GaN's (10-10) wall one domain's Ga layers lie 7.5 pm along c from the other's N layers, against a measured 8 ± 1 (7% less), and the wall expands by 4.7 pm, against 0 ± 4, which is the miss (1.7% of the planes' spacing; Labat et al., doi:10.1021/acsnano.5b03857). That plane is lower than (11-20), as is seen. The gap there is unchanged within 0.4%, where luminescence suggests a fall of 0.55% (arXiv:1607.04036). That met its mark only barely, so small changes of a gap shouldn't be trusted. In GaN with 31% Sc, the steps between facing columns are 2% larger for the metals, and 15% smaller for N, than those imaged in a film that its authors modelled at that share (arXiv:2312.08645).", "wall_energy_mJ_per_m2": {"r²SCAN+rVV10": 316, "r²SCAN": 301, "PBEsol": 307, "LDA": 325, "HSE06": 303}, "agreement": "The methods agree on the sign of the wall's energy, and span 7% of the largest value.", "frame": "The wall lies in the xy plane, with the domain A above it and B below, and a step moves it upwards, so that B grows. From the non-polar parent, A's cations are shifted against its anions towards +x, and B's towards −x, and at a 90° wall both towards +z as well. A row is a line of atoms along x.", "steps": [{"band": 1, "cations_in_the_rows_that_reverse": {"Al": 4}, "barrier_upwards_and_downwards_eV": {"r²SCAN+rVV10": [1.119, 1.164], "r²SCAN": [1.122, 1.165], "PBEsol": [1.025, 1.072], "LDA": [1.064, 1.103], "HSE06": [1.108, 1.145]}}, {"band": 2, "cations_in_the_rows_that_reverse": {"Al": 3, "Ga": 1}, "barrier_upwards_and_downwards_eV": {"r²SCAN+rVV10": [1.125, 1.102], "r²SCAN": [1.128, 1.107], "PBEsol": [1.034, 1.013], "LDA": [1.071, 1.054], "HSE06": [1.111, 1.096]}}, {"band": 3, "cations_in_the_rows_that_reverse": {"Ga": 1, "Al": 3}, "barrier_upwards_and_downwards_eV": {"r²SCAN+rVV10": [1.102, 1.128], "r²SCAN": [1.107, 1.132], "PBEsol": [1.012, 1.037], "LDA": [1.053, 1.073], "HSE06": [1.096, 1.115]}}], "in_r²SCAN+rVV10": {"lattice_Å": {"a": 3.115, "c": 5.012}, "shift_between_the_domains_as_a_share_of_the_pure_host's": 1.019, "wall's_area_in_the_cell_Å2": 82.6, "pure_host's_wall_energy_mJ_per_m2": 292, "bonds_and_charges": {"about": "An ion's neighbours are the counter-ions within 1.27 times the mean of its three shortest bonds.", "in_a_single_domain": {"Ga": {"ions_by_number_of_neighbours": {"4": 18}, "shortest_mean_longest_bond_Å": [1.931, 1.942, 1.96], "least_and_most_Bader_charge": [1.65, 1.66]}, "N": {"least_and_most_Bader_charge": [-2.5, -2.08]}, "Al": {"ions_by_number_of_neighbours": {"4": 90}, "shortest_mean_longest_bond_Å": [1.873, 1.89, 1.908], "least_and_most_Bader_charge": [2.5, 2.5]}}, "within_2.9_Å_of_the_walls": {"Ga": {"ions_by_number_of_neighbours": {"4": 9}, "shortest_mean_longest_bond_Å": [1.898, 1.937, 2.0], "least_and_most_Bader_charge": [1.66, 1.67]}, "N": {"least_and_most_Bader_charge": [-2.51, -2.08]}, "Al": {"ions_by_number_of_neighbours": {"4": 39}, "shortest_mean_longest_bond_Å": [1.85, 1.883, 1.926], "least_and_most_Bader_charge": [2.5, 2.51]}}}}, "gap_on_the_k-mesh,_which_misses_Γ,_in_a_single_domain_and_with_the_walls_eV": {"r²SCAN+rVV10": [5.2, 5.06], "HSE06": [6.01, 5.88]}, "structure_in_r²SCAN+rVV10": {"about": "The atoms within 2.9 Å of the plane where the domains were joined, in Å.", "cell": [[10.025, 0.0, 0.0], [0.0, 8.241, 0.0], [-0.003, 2.94, 27.606]], "atoms": ["Ga -0.438 2.357 -2.742", "N 2.692 2.387 -2.770", "Al 4.585 2.358 -2.729", "N 7.647 2.372 -2.697", "Al 2.083 4.130 -2.403", "N 0.197 4.153 -2.388", "Al 7.076 4.129 -2.376", "N 5.186 4.122 -2.401", "Al -0.445 7.644 -1.719", "N 2.711 7.604 -1.737", "Al 4.595 7.651 -1.713", "N 7.687 7.648 -1.711", "Ga 2.101 1.153 -1.425", "N 0.117 1.140 -1.372", "Al 7.093 1.157 -1.395", "N 5.167 1.166 -1.404", "Al -0.426 4.730 -0.717", "N 2.696 4.747 -0.752", "Al 4.604 4.742 -0.724", "N 7.682 4.728 -0.707", "Al 2.094 6.459 -0.389", "N 0.184 6.454 -0.420", "Al 7.097 6.462 -0.372", "N 5.185 6.475 -0.377", "Al 0.243 1.785 0.384", "N 2.150 1.738 0.417", "Al 5.277 1.780 0.379", "N 7.187 1.769 0.382", "Ga 2.754 3.509 0.733", "N -0.331 3.518 0.725", "Al 7.770 3.503 0.726", "N 4.742 3.526 0.708", "Ga 0.240 7.073 1.416", "N 2.240 7.064 1.392", "Al 5.265 7.072 1.411", "N 7.187 7.071 1.413", "Al 2.802 0.573 1.710", "N -0.387 0.616 1.692", "Al 7.762 0.585 1.713", "N 4.688 0.593 1.716", "Al 0.254 4.123 2.400", "N 2.146 4.144 2.445", "Al 5.290 4.126 2.392", "N 7.180 4.125 2.400", "Al 2.782 5.888 2.737", "N -0.365 5.857 2.772", "Al 7.771 5.885 2.739", "N 4.678 5.880 2.742"]}, "run_times": ["r²SCAN+rVV10 relaxation of the unit cell, with starts or steps proposed by the learned potential PET-MAD, and its Berry phases (4 atoms): 26 s on 8 vCPUs (AMD EPYC).", "r²SCAN+rVV10 relaxations and elastic bands of a clean wall in the DFT code, with starts or steps proposed by the learned potential PET-MAD (108 atoms): 710 s on 8 vCPUs (AMD EPYC).", "r²SCAN+rVV10 single points, with a search for lower electronic states (108 atoms): 142 s on 8 vCPUs (AMD EPYC).", "r²SCAN+rVV10 relaxations of the alloy's two single domains, in the DFT code, with starts or steps proposed by the learned potential PET-MAD (216 atoms): 319 s on 16 vCPUs (Intel Xeon).", "r²SCAN+rVV10 relaxations of the alloy with the wall at one place, in the DFT code, with starts or steps proposed by the learned potential PET-MAD, 5 runs (216 atoms): 126 to 250 s each on 16 vCPUs (AMD EPYC, Intel Xeon).", "r²SCAN+rVV10 elastic bands of one step of the wall, in the DFT code, with starts or steps proposed by the learned potential PET-MAD, 3 runs (216 atoms): 596 to 804 s each on 16 vCPUs (AMD EPYC, Intel Xeon).", "r²SCAN+rVV10 single points, with a search for lower electronic states (216 atoms): 861 s on 16 vCPUs (Intel Xeon).", "r²SCAN relaxation of the unit cell, with starts or steps proposed by the learned potential PET-MAD, and its Berry phases (4 atoms): 22 s on 8 vCPUs (AMD EPYC).", "r²SCAN single points, with a search for lower electronic states (216 atoms): 541 s on 16 vCPUs (Intel Xeon).", "PBEsol relaxation of the unit cell, with starts or steps proposed by the learned potential PET-MAD, and its Berry phases (4 atoms): 20 s on 8 vCPUs (AMD EPYC).", "PBEsol single points, with a search for lower electronic states (216 atoms): 175 s on 16 vCPUs (AMD EPYC).", "LDA relaxation of the unit cell, with starts or steps proposed by the learned potential PET-MAD, and its Berry phases (4 atoms): 17 s on 8 vCPUs (AMD EPYC).", "LDA single points, with a search for lower electronic states (216 atoms): 264 s on 16 vCPUs (AMD EPYC).", "HSE06 relaxation of the unit cell, with starts or steps proposed by the learned potential PET-MAD (4 atoms): 19 s on 8 vCPUs (AMD EPYC).", "HSE06 single points, with a search for lower electronic states (216 atoms): 15,204 s on 16 vCPUs (Intel Xeon)."]}